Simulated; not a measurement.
{"formula": "Dy(OH)2Cl", "space_group": "P2_1/m", "property": "orbital make-up of the electronic states", "method": {"name": "r²SCAN+rVV10, with Löwdin's projections of the states", "program": "our DFT code", "known_error": "In our tests on 61 crystals, our DFT code and VASP agreed within 0.05 eV on a centre and 1 point on a share nine times in ten, but another choice of orbitals often changes a share by 10 to 60% of itself, and typically moves a centre by 0.1 eV, or by 0.3 for an early metal's d and 0.7 for a metal's p."}, "notes": ["Our DFT code projects the states on free atoms' orbitals, made orthogonal by Löwdin's method, and our own script averages over energy, so counts and shares are approximate.", "A shell's centre is the mean energy of the middle 80% of its filled states, over all its element's atoms, and its marks are the means around their 10% and 90% points. Its count includes its share of the bonds, so a formally empty shell has one too.", "What a shell has below the lowest energy that is counted, as in the 2s bands of N, O and F, is left out, so its count can be short.", "Energies are from the valence-band top, and states are counted down to −12 eV. A shell may have gaps between its marks, so its centre is a mean and needn't be a level. Weight in a distant band can pull a mark far out, and the centre too.", "The shares of the highest filled and the lowest empty state are means over any states that are degenerate with them. Those within 0.3 eV can differ, since a flatter band nearby can outweigh that state.", "The rest of the states lies in shells that aren't named, such as most elements' outer s, or in no orbital, as between the atoms. Most metals' empty p shells aren't projected on, so their neighbours' counts and shares take in part of that weight.", "The d shell of Dy is wide enough to take in part of the neighbours' states, so its weight in the filled states can be too high.", "The remaining notes are on the crystal's structure and ground state.", "Dy is calculated as trivalent, with its 4f electrons held in the core, so their moment and levels are left out. Its PAW file is pslibrary's, regenerated with an added f projector that was set by agreement with VASP.", "The gap in r²SCAN+rVV10 is usually too narrow, but the 4f levels that are left out, above all Pr's and Tb's, can really lie inside a wide gap, and make the real one narrower still."], "values": {"filled_shells": {"Dy 5d": {"electrons_per_atom": 1.2, "centre_eV": -2.82, "lower_mark_eV": -5.7, "upper_mark_eV": -1.2}, "O 2p": {"electrons_per_atom": 4.9, "centre_eV": -2.77, "lower_mark_eV": -5.7, "upper_mark_eV": -0.8}, "H 1s": {"electrons_per_atom": 0.3, "centre_eV": -5.51, "lower_mark_eV": -6.1, "upper_mark_eV": -3.8}, "Cl 3p": {"electrons_per_atom": 5.5, "centre_eV": -1.47, "lower_mark_eV": -2.9, "upper_mark_eV": -0.5}}, "shares_within_0.3_eV_of_the_valence_band_top_percent": {"Cl 3p": 67, "O 2p": 31, "the rest": 1}, "shares_within_0.3_eV_of_the_conduction_band_bottom_percent": {"Dy 5d": 77, "H 1s": 4, "O 2p": 2, "Cl 3p": 1, "the rest": 16}, "shares_of_the_highest_filled_state_percent": {"Cl 3p": 69, "O 2p": 30, "the rest": 1}, "shares_of_the_lowest_empty_state_percent": {"Dy 5d": 75, "H 1s": 5, "O 2p": 2, "the rest": 18}}, "structure": {"cell": {"a": 6.092, "b": 3.624, "c": 6.592, "beta": 108.52}, "sites": [["Dy", "2e", 0.2074, 0.25, 0.3814], ["O", "2e", 0.0564, 0.25, 0.6623], ["O", "2e", 0.603, 0.25, 0.4116], ["H", "2e", 0.1633, 0.25, 0.8067], ["H", "2e", 0.6213, 0.25, 0.2711], ["Cl", "2e", 0.7361, 0.25, 0.9328]], "relaxed_in": "r²SCAN+rVV10", "starting_structure": "a measured one from the Crystallography Open Database"}, "ground_state": {"method": "r²SCAN+rVV10", "program": "our DFT code", "energy_above_hull_meV_per_atom": 0, "magnetic_order_without_4f_moments": "none"}, "run_times": {"this_property": ["Our DFT code, r²SCAN+rVV10 single point with density of states (12 atoms, 140 k-points, 1,350-point k-mesh for the density of states): 15 s on 16 vCPUs (AMD EPYC)."]}}